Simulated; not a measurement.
{"formula": "MoO3", "space_group": "P4/nmm", "property": "spin–orbit splittings at the band edges", "method": {"name": "r²SCAN with spin–orbit coupling", "program": "dft", "known_error": "In our tests on 11 semiconductors with no atom heavier than tellurium, r²SCAN's split-off energies were typically 5% under the measured ones (in Carrier and Wei, arXiv:cond-mat/0403409), while its gaps are usually too narrow, and its spin splittings have had only one test against measurement (Sakano et al., arXiv:1205.3005)."}, "notes": ["The bands, and so the gap, were made self-consistent with spin–orbit coupling, with no atom moved.", "The crystal has an inversion, which with time reversal keeps every level twofold, so no band's spins are split."], "caution": "The crystal's structure or ground state is in some doubt; see the notes after the results.", "structure": {"origin_choice": 2, "cell": {"a": 5.25, "c": 4.126}, "sites": [["Mo", "2c", 0.25, 0.25, 0.0866], ["O", "2c", 0.25, 0.25, 0.4979], ["O", "4d", 0, 0, 0]], "relaxed_in": "r²SCAN", "starting_structure": "a calculated one from the Alexandria database"}, "values": {"r²SCAN_gap_without_the_coupling_eV": 0.12, "r²SCAN_gap_with_the_coupling_eV": 0.11, "valence_top_at": "Z", "conduction_bottom_at": "Z", "valence_spin_splitting_meV": 0, "valence_spin_splitting_coefficient_α_eV_Å": 0, "conduction_spin_splitting_meV": 0, "conduction_spin_splitting_coefficient_α_eV_Å": 0}, "measured": ["Measured on MoO3 (orthorhombic layered, Pnma): band gap 3.0 eV.", "Measured on MoO3 (Pnma): band gap 2.9 eV (direct)."], "ground_state": {"method": "r²SCAN", "program": "dft", "energy_above_hull_meV_per_atom": 29, "magnetic_order": "none"}, "notes_on_the_results": {"notes": ["Without the coupling, neither edge is a threefold level that lies clear of the other bands, so no split-off energy is given.", "The remaining notes are on the crystal's structure and ground state.", "The crystal lies 29 meV per atom above another structure of this formula, one from the Materials Project in space group P2_1/c.", "In r²SCAN, a gap as narrow as this crystal's is often half the real one, or less."]}, "run_times": {"this_property": ["r²SCAN+SOC single point with band energies (8 atoms, 175 k-points, with a search for the band edges over many further k-points): 7 s on 16 vCPUs (AMD EPYC)."]}}